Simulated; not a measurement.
{"material": "amorphous Mg₀.₆Al₀.₄O₁.₀₃N₀.₁₁ on GaN", "family": "amorphous insulators on GaN and silicon carbide", "design": {"channel": "GaN", "host": "Mg", "guest": "Al", "share": 0.4, "nitrogen": 0.1}, "what": "one periodic stack of amorphous Mg₀.₆Al₀.₄O₁.₀₃N₀.₁₁ and GaN(0001), with two interfaces", "formula": "Al26Ga120Mg39H18N128O75", "method": "Quenched from the melt with the learned potential PET-MAD, and partly relaxed in r²SCAN with the channel's inner planes held. The barriers use this stack's line-up, HSE06 edges for the channel, and dielectric-dependent PBE0 edges for the vibrating glass. The channel is two mirrored halves, whose backs are capped with hydrogen and face each other across a gap.", "check_against_measurements": {"summary": "Barriers for holes were compared with 18 photoemission values from three groups, mostly of simple oxides on GaN. A change of insulator within one group's values was 0.63 eV off, against 1.03 eV for predicting no change, but among the metal oxides alone it was hardly better than predicting no change. Barriers for electrons failed the same check (1.6 eV off, no better than no change), and oxynitrides, the interface's own dipole and the other properties are unchecked.", "properties": {"barrier for holes": {"bar": "missed, with an error in a change of 0.63 eV, where 0.5 was allowed and predicting no change gives 1.03", "least_change_taken_as_resolved": "0.65 eV"}}, "failed": {"barrier for electrons": "an error in a change of 1.63 eV, against a bar of 0.50 and 1.60 for predicting no change"}}, "known_limit": "Against 12 measured cases on GaN and SiC, ten of this method's conduction edges were within about 0.8 eV, as often high as low. MgO's was about 3 eV too low, and that of an oxide of Al and Ti 1.5 eV too high. So a change in the barrier for electrons between insulators was no better than predicting none.", "caveats": ["By our own rule, a cell is partly crystallised if its cations' strongest Bragg peak is over half a perfect crystal's. Glassy ones have 0.15 to 0.4 of it, and some lie between.", "The hybrid's gaps of these glasses can miss those of real films by about 2 eV either way. Silica's is 9.9 eV against a measured 8.9 (Afanas'ev and Stesmans, 2000), and MgO's barriers on GaN are 2.3 eV for holes and 0.1 for electrons, against a measured 1.2 and 2.8 (Supardan and colleagues, 2019)."], "why_null": "On GaN, this method put the conduction edge about 3 eV too low for MgO, and 1.5 eV too high for an oxide of Al and Ti, so it gives no barrier for electrons for insulators like those.", "against_photoemission": "This very pair wasn't compared. In the check's MgO on GaN, the insulator's conduction edge over the channel's valence edge is 2.91 eV below one group's measured value, and the barrier for holes is 1.12 eV above one group's measured value. Nitrogen moves the valence edge, and this design may miss by another amount.", "quench_ps": 13.8, "partly_crystallised": false, "strongest_bragg_peak_of_the_cations": 0.391, "barriers_ev": {"electrons": null, "holes": 1.319}, "r2scan_gap_at_one_k_point_ev": 2.424, "largest_force_left_ev_angstrom": 0.034, "structure_from_learned_potential": {"lattice_angstrom": [[9.567, 5.524, 0.0], [-9.567, 5.524, 0.0], [0.0, 0.0, 46.081]], "sites_fractional": [["Ga", 0.9991, 0.4972, 0.6076], ["Ga", 0.1677, 0.8396, 0.6084], ["Ga", 0.9985, 0.0032, 0.6082], ["Ga", 0.1655, 0.33, 0.6093], ["Ga", 0.3358, 0.6695, 0.6103], ["Ga", 0.339, 0.1704, 0.6091], ["Ga", 0.5021, 0.5009, 0.6084], ["Ga", 0.6666, 0.8344, 0.6095], ["Ga", 0.5019, 0.0044, 0.609], ["Ga", 0.6654, 0.3337, 0.6079], ["Ga", 0.836, 0.6695, 0.6092], ["Ga", 0.8323, 0.1711, 0.6068], ["N", 0.1674, 0.6695, 0.5961], ["N", 0.335, 0.0025, 0.5947], ["N", 0.1692, 0.1666, 0.5953], ["N", 0.332, 0.5001, 0.5961], ["N", 0.5003, 0.8352, 0.5955], ["N", 0.501, 0.3355, 0.594], ["N", 0.6684, 0.6691, 0.5951], ["N", 0.8319, 0.0022, 0.5948], ["N", 0.6661, 0.1688, 0.5937], ["N", 0.8336, 0.5015, 0.5949], ["N", 0.0003, 0.8371, 0.5949], ["N", 0.0029, 0.3333, 0.5941], ["Ga", 0.1674, 0.6673, 0.553], ["Ga", 0.3339, 0.0005, 0.5525], ["Ga", 0.1674, 0.1667, 0.5526], ["Ga", 0.3331, 0.5001, 0.5531], ["Ga", 0.5, 0.8336, 0.5529], ["Ga", 0.5, 0.3335, 0.5521], ["Ga", 0.667, 0.6671, 0.5527], ["Ga", 0.8328, 0.9998, 0.5524], ["Ga", 0.6661, 0.1667, 0.5519], ["Ga", 0.8331, 0.5002, 0.5525], ["Ga", 0.9999, 0.8336, 0.5525], ["Ga", 0.0007, 0.3333, 0.552], ["N", 0.0, 0.5, 0.5386], ["N", 0.1667, 0.8333, 0.5386], ["N", 0.0, 0.0, 0.5386], ["N", 0.1667, 0.3333, 0.5386], ["N", 0.3333, 0.6667, 0.5386], ["N", 0.3333, 0.1667, 0.5386], ["N", 0.5, 0.5, 0.5386], ["N", 0.6667, 0.8333, 0.5386], ["N", 0.5, 0.0, 0.5386], ["N", 0.6667, 0.3333, 0.5386], ["N", 0.8333, 0.6667, 0.5386], ["N", 0.8333, 0.1667, 0.5386], ["Ga", 0.0, 0.5, 0.4961], ["Ga", 0.1667, 0.8333, 0.4961], ["Ga", 0.0, 0.0, 0.4961], ["Ga", 0.1667, 0.3333, 0.4961], ["Ga", 0.3333, 0.6667, 0.4961], ["Ga", 0.3333, 0.1667, 0.4961], ["Ga", 0.5, 0.5, 0.4961], ["Ga", 0.6667, 0.8333, 0.4961], ["Ga", 0.5, 0.0, 0.4961], ["Ga", 0.6667, 0.3333, 0.4961], ["Ga", 0.8333, 0.6667, 0.4961], ["Ga", 0.8333, 0.1667, 0.4961], ["N", 0.1667, 0.6667, 0.4823], ["N", 0.3333, 1.0, 0.4823], ["N", 0.1667, 0.1667, 0.4823], ["N", 0.3333, 0.5, 0.4823], ["N", 0.5, 0.8333, 0.4823], ["N", 0.5, 0.3333, 0.4823], ["N", 0.6667, 0.6667, 0.4823], ["N", 0.8333, 1.0, 0.4823], ["N", 0.6667, 0.1667, 0.4823], ["N", 0.8333, 0.5, 0.4823], ["N", 0.0, 0.8333, 0.4823], ["N", 1.0, 0.3333, 0.4823], ["Ga", 0.1667, 0.6667, 0.4398], ["Ga", 0.3333, 1.0, 0.4398], ["Ga", 0.1667, 0.1667, 0.4398], ["Ga", 0.3333, 0.5, 0.4398], ["Ga", 0.5, 0.8333, 0.4398], ["Ga", 0.5, 0.3333, 0.4398], ["Ga", 0.6667, 0.6667, 0.4398], ["Ga", 0.8333, 1.0, 0.4398], ["Ga", 0.6667, 0.1667, 0.4398], ["Ga", 0.8333, 0.5, 0.4398], ["Ga", 0.0, 0.8333, 0.4398], ["Ga", 1.0, 0.3333, 0.4398], ["N", 0.0, 0.5, 0.4259], ["N", 0.1667, 0.8333, 0.4259], ["N", 0.0, 0.0, 0.4259], ["N", 0.1667, 0.3333, 0.4259], ["N", 0.3333, 0.6667, 0.4259], ["N", 0.3333, 0.1667, 0.4259], ["N", 0.5, 0.5, 0.4259], ["N", 0.6667, 0.8333, 0.4259], ["N", 0.5, 0.0, 0.4259], ["N", 0.6667, 0.3333, 0.4259], ["N", 0.8333, 0.6667, 0.4259], ["N", 0.8333, 0.1667, 0.4259], ["Ga", 0.0, 0.5, 0.3834], ["Ga", 0.1667, 0.8333, 0.3834], ["Ga", 0.0, 0.0, 0.3834], ["Ga", 0.1667, 0.3333, 0.3834], ["Ga", 0.3333, 0.6667, 0.3834], ["Ga", 0.3333, 0.1667, 0.3834], ["Ga", 0.5, 0.5, 0.3834], ["Ga", 0.6667, 0.8333, 0.3834], ["Ga", 0.5, 0.0, 0.3834], ["Ga", 0.6667, 0.3333, 0.3834], ["Ga", 0.8333, 0.6667, 0.3834], ["Ga", 0.8333, 0.1667, 0.3834], ["N", 0.1667, 0.6667, 0.3695], ["N", 0.3333, 1.0, 0.3695], ["N", 0.1667, 0.1667, 0.3695], ["N", 0.3333, 0.5, 0.3695], ["N", 0.5, 0.8333, 0.3695], ["N", 0.5, 0.3333, 0.3695], ["N", 0.6667, 0.6667, 0.3695], ["N", 0.8333, 1.0, 0.3695], ["N", 0.6667, 0.1667, 0.3695], ["N", 0.8333, 0.5, 0.3695], ["N", 0.0, 0.8333, 0.3695], ["N", 1.0, 0.3333, 0.3695], ["H", 0.3333, 1.0, 0.3474], ["H", 0.1667, 0.1667, 0.3474], ["H", 0.3333, 0.5, 0.3474], ["H", 0.5, 0.8333, 0.3474], ["H", 0.6667, 0.6667, 0.3474], ["H", 0.6667, 0.1667, 0.3474], ["H", 0.8333, 0.5, 0.3474], ["H", 0.0, 0.8333, 0.3474], ["H", 1.0, 0.3333, 0.3474], ["Ga", 0.9994, 0.4977, 0.0001], ["Ga", 0.1629, 0.8312, 0.9987], ["Ga", 0.0059, 0.0125, 0.9963], ["Ga", 0.1685, 0.3407, 0.0009], ["Ga", 0.3343, 0.6709, 0.9981], ["Ga", 0.3332, 0.1688, 0.999], ["Ga", 0.5003, 0.5005, 0.9977], ["Ga", 0.6614, 0.8286, 0.0015], ["Ga", 0.4996, 0.0004, 0.001], ["Ga", 0.6649, 0.3314, 0.0016], ["Ga", 0.8353, 0.6695, 0.0024], ["Ga", 0.8328, 0.1677, 0.0038], ["N", 0.1671, 0.6674, 0.0134], ["N", 0.3316, 0.0005, 0.0127], ["N", 0.17, 0.1725, 0.0134], ["N", 0.3367, 0.5062, 0.0131], ["N", 0.4973, 0.8342, 0.0143], ["N", 0.4983, 0.333, 0.0136], ["N", 0.6647, 0.6644, 0.0147], ["N", 0.8331, 0.9979, 0.0133], ["N", 0.6643, 0.1654, 0.0152], ["N", 0.8319, 0.4985, 0.0144], ["N", 0.0026, 0.8427, 0.0129], ["N", 0.0, 0.3335, 0.0155], ["Ga", 0.1673, 0.667, 0.0558], ["Ga", 0.3327, 0.0001, 0.0558], ["Ga", 0.1669, 0.167, 0.0559], ["Ga", 0.3345, 0.5015, 0.0557], ["Ga", 0.4991, 0.8328, 0.0566], ["Ga", 0.4993, 0.3335, 0.056], ["Ga", 0.6658, 0.6656, 0.0566], ["Ga", 0.8342, 0.9989, 0.0561], ["Ga", 0.666, 0.1665, 0.0573], ["Ga", 0.8335, 0.4996, 0.0566], ["Ga", 0.0011, 0.8357, 0.0557], ["Ga", 0.0008, 0.3342, 0.0572], ["N", 0.0, 0.5, 0.0702], ["N", 0.1667, 0.8333, 0.0702], ["N", 0.0, 0.0, 0.0702], ["N", 0.1667, 0.3333, 0.0702], ["N", 0.3333, 0.6667, 0.0702], ["N", 0.3333, 0.1667, 0.0702], ["N", 0.5, 0.5, 0.0702], ["N", 0.6667, 0.8333, 0.0702], ["N", 0.5, 0.0, 0.0702], ["N", 0.6667, 0.3333, 0.0702], ["N", 0.8333, 0.6667, 0.0702], ["N", 0.8333, 0.1667, 0.0702], ["Ga", 0.0, 0.5, 0.1127], ["Ga", 0.1667, 0.8333, 0.1127], ["Ga", 0.0, 0.0, 0.1127], ["Ga", 0.1667, 0.3333, 0.1127], ["Ga", 0.3333, 0.6667, 0.1127], ["Ga", 0.3333, 0.1667, 0.1127], ["Ga", 0.5, 0.5, 0.1127], ["Ga", 0.6667, 0.8333, 0.1127], ["Ga", 0.5, 0.0, 0.1127], ["Ga", 0.6667, 0.3333, 0.1127], ["Ga", 0.8333, 0.6667, 0.1127], ["Ga", 0.8333, 0.1667, 0.1127], ["N", 0.1667, 0.6667, 0.1266], ["N", 0.3333, 1.0, 0.1266], ["N", 0.1667, 0.1667, 0.1266], ["N", 0.3333, 0.5, 0.1266], ["N", 0.5, 0.8333, 0.1266], ["N", 0.5, 0.3333, 0.1266], ["N", 0.6667, 0.6667, 0.1266], ["N", 0.8333, 1.0, 0.1266], ["N", 0.6667, 0.1667, 0.1266], ["N", 0.8333, 0.5, 0.1266], ["N", 0.0, 0.8333, 0.1266], ["N", 1.0, 0.3333, 0.1266], ["Ga", 0.1667, 0.6667, 0.1691], ["Ga", 0.3333, 1.0, 0.1691], ["Ga", 0.1667, 0.1667, 0.1691], ["Ga", 0.3333, 0.5, 0.1691], ["Ga", 0.5, 0.8333, 0.1691], ["Ga", 0.5, 0.3333, 0.1691], ["Ga", 0.6667, 0.6667, 0.1691], ["Ga", 0.8333, 1.0, 0.1691], ["Ga", 0.6667, 0.1667, 0.1691], ["Ga", 0.8333, 0.5, 0.1691], ["Ga", 0.0, 0.8333, 0.1691], ["Ga", 1.0, 0.3333, 0.1691], ["N", 0.0, 0.5, 0.183], ["N", 0.1667, 0.8333, 0.183], ["N", 0.0, 0.0, 0.183], ["N", 0.1667, 0.3333, 0.183], ["N", 0.3333, 0.6667, 0.183], ["N", 0.3333, 0.1667, 0.183], ["N", 0.5, 0.5, 0.183], ["N", 0.6667, 0.8333, 0.183], ["N", 0.5, 0.0, 0.183], ["N", 0.6667, 0.3333, 0.183], ["N", 0.8333, 0.6667, 0.183], ["N", 0.8333, 0.1667, 0.183], ["Ga", 0.0, 0.5, 0.2254], ["Ga", 0.1667, 0.8333, 0.2254], ["Ga", 0.0, 0.0, 0.2254], ["Ga", 0.1667, 0.3333, 0.2254], ["Ga", 0.3333, 0.6667, 0.2254], ["Ga", 0.3333, 0.1667, 0.2254], ["Ga", 0.5, 0.5, 0.2254], ["Ga", 0.6667, 0.8333, 0.2254], ["Ga", 0.5, 0.0, 0.2254], ["Ga", 0.6667, 0.3333, 0.2254], ["Ga", 0.8333, 0.6667, 0.2254], ["Ga", 0.8333, 0.1667, 0.2254], ["N", 0.1667, 0.6667, 0.2393], ["N", 0.3333, 1.0, 0.2393], ["N", 0.1667, 0.1667, 0.2393], ["N", 0.3333, 0.5, 0.2393], ["N", 0.5, 0.8333, 0.2393], ["N", 0.5, 0.3333, 0.2393], ["N", 0.6667, 0.6667, 0.2393], ["N", 0.8333, 1.0, 0.2393], ["N", 0.6667, 0.1667, 0.2393], ["N", 0.8333, 0.5, 0.2393], ["N", 0.0, 0.8333, 0.2393], ["N", 1.0, 0.3333, 0.2393], ["H", 0.3333, 1.0, 0.2615], ["H", 0.1667, 0.1667, 0.2615], ["H", 0.3333, 0.5, 0.2615], ["H", 0.5, 0.8333, 0.2615], ["H", 0.6667, 0.6667, 0.2615], ["H", 0.6667, 0.1667, 0.2615], ["H", 0.8333, 0.5, 0.2615], ["H", 0.0, 0.8333, 0.2615], ["H", 1.0, 0.3333, 0.2615], ["Mg", 0.5095, 0.0421, 0.7173], ["Mg", 0.3324, 0.4929, 0.9393], ["O", 0.5144, 0.2034, 0.6959], ["Mg", 0.0698, 0.0026, 0.7345], ["O", 0.732, 0.7415, 0.8515], ["O", 0.5138, 0.0216, 0.6489], ["O", 0.6821, 0.4908, 0.9219], ["O", 0.1373, 0.3031, 0.8017], ["Mg", 0.1703, 0.9528, 0.8688], ["O", 0.6866, 0.2041, 0.7504], ["Mg", 0.848, 0.5047, 0.9414], ["Al", 0.6782, 0.1561, 0.9445], ["Mg", 0.7257, 0.1399, 0.7899], ["O", 0.8321, 0.1787, 0.9631], ["O", 0.4334, 0.7958, 0.7857], ["O", 0.4858, 0.5649, 0.8125], ["N", 0.7407, 0.9549, 0.8073], ["O", 0.6489, 0.298, 0.9607], ["O", 0.5974, 0.3194, 0.8086], ["N", 0.3721, 0.0059, 0.75], ["Al", 0.513, 0.8408, 0.9388], ["Al", 0.1072, 0.1522, 0.673], ["Mg", 0.5131, 0.1961, 0.769], ["Mg", 0.6819, 0.7948, 0.8891], ["O", 0.0559, 0.435, 0.749], ["O", 0.4954, 0.7259, 0.9061], ["O", 0.8213, 0.4585, 0.8578], ["O", 0.1646, 0.9895, 0.9114], ["Mg", 0.8373, 0.4973, 0.6682], ["Al", 0.8521, 0.9979, 0.7738], ["O", 0.8147, 0.5079, 0.7474], ["Mg", 0.872, 0.3815, 0.763], ["Al", 0.7751, 0.4406, 0.8191], ["O", 0.3373, 0.6715, 0.651], ["Mg", 0.4613, 0.5141, 0.7274], ["O", 0.1695, 0.8554, 0.6491], ["Mg", 0.0218, 0.5587, 0.8791], ["Mg", 0.6789, 0.3576, 0.7197], ["Mg", 0.3794, 0.3084, 0.8785], ["Mg", 0.995, 0.8054, 0.9316], ["N", 0.1989, 0.5619, 0.8159], ["Mg", 0.8136, 0.016, 0.6664], ["Mg", 0.671, 0.6576, 0.6699], ["Mg", 0.3474, 0.327, 0.7754], ["Mg", 0.8131, 0.942, 0.9418], ["O", 0.0169, 0.6247, 0.6974], ["O", 0.9237, 0.1762, 0.7626], ["Mg", 0.9943, 0.8532, 0.6697], ["Mg", 0.1336, 0.3507, 0.8857], ["Al", 0.307, 0.4812, 0.8253], ["Mg", 0.3371, 0.2086, 0.7193], ["Mg", 0.5064, 0.8403, 0.6712], ["Mg", 0.8983, 0.6686, 0.7214], ["O", 0.5144, 0.0036, 0.9595], ["O", 0.3812, 0.3714, 0.6951], ["O", 0.9704, 0.1713, 0.6919], ["O", 0.6516, 0.101, 0.8614], ["Al", 0.2211, 0.7278, 0.8303], ["O", 0.3466, 0.6876, 0.9566], ["O", 0.3206, 0.1769, 0.8016], ["Al", 0.1149, 0.3117, 0.7592], ["Mg", 0.8128, 0.1398, 0.7228], ["O", 0.7483, 0.9391, 0.742], ["O", 0.3804, 0.7974, 0.852], ["O", 0.5043, 0.4912, 0.6483], ["Mg", 0.0266, 0.8035, 0.783], ["O", 0.3079, 0.4689, 0.7584], ["O", 0.1565, 0.3611, 0.961], ["O", 0.1864, 0.2026, 0.748], ["O", 0.848, 0.6753, 0.6493], ["O", 0.9558, 0.2139, 0.9092], ["O", 0.2326, 0.6981, 0.7372], ["Al", 0.6924, 0.781, 0.7239], ["N", 0.7901, 0.6087, 0.8094], ["Al", 0.2997, 0.0141, 0.6705], ["O", 0.1615, 0.8254, 0.9586], ["O", 0.1493, 0.3084, 0.6503], ["O", 0.2063, 0.8262, 0.8007], ["O", 0.9849, 0.0102, 0.6489], ["O", 0.3386, 0.1683, 0.9569], ["Al", 0.6275, 0.5742, 0.8338], ["O", 0.8255, 0.1858, 0.6472], ["O", 0.3648, 0.1051, 0.8575], ["O", 0.9955, 0.4937, 0.961], ["Al", 0.3727, 0.915, 0.7826], ["N", 0.506, 0.4909, 0.9566], ["O", 0.794, 0.7825, 0.9193], ["O", 0.5049, 0.3547, 0.7504], ["O", 0.6565, 0.0335, 0.6932], ["O", 0.2788, 0.384, 0.8561], ["O", 0.3303, 0.8985, 0.6945], ["Mg", 0.9122, 0.7234, 0.8445], ["O", 0.6307, 0.6612, 0.7537], ["Al", 0.6832, 0.6326, 0.9419], ["O", 0.6377, 0.8071, 0.9616], ["O", 0.6795, 0.9918, 0.923], ["Mg", 0.4982, 0.0905, 0.8871], ["Al", 0.0416, 0.3882, 0.819], ["Mg", 0.6689, 0.3969, 0.8869], ["Al", 0.4451, 0.1714, 0.8239], ["Al", 0.1877, 0.1363, 0.9329], ["O", 0.9887, 0.6391, 0.9136], ["Mg", 0.1467, 0.6462, 0.9387], ["O", 0.0077, 0.9472, 0.8392], ["N", 0.8608, 0.3387, 0.8068], ["Mg", 0.6761, 0.5255, 0.7704], ["O", 0.1437, 0.4731, 0.6906], ["O", 0.7179, 0.2312, 0.9087], ["O", 0.9959, 0.4824, 0.6476], ["Mg", 0.558, 0.9425, 0.8328], ["Al", 0.832, 0.9264, 0.8396], ["O", 0.4809, 0.2437, 0.9069], ["O", 0.2489, 0.2954, 0.9125], ["O", 0.6739, 0.4906, 0.6915], ["Mg", 0.812, 0.2769, 0.8507], ["O", 0.2033, 0.581, 0.8986], ["Mg", 0.5767, 0.7457, 0.7864], ["Al", 0.5245, 0.3395, 0.9406], ["Mg", 0.3206, 0.9793, 0.9387], ["O", 0.8214, 0.3162, 0.6925], ["O", 0.5447, 0.6945, 0.7007], ["O", 0.9892, 0.9623, 0.7776], ["O", 0.3606, 0.1773, 0.6492], ["O", 0.8353, 0.6654, 0.9627], ["Al", 0.102, 0.5504, 0.719], ["Al", 0.6669, 0.1763, 0.6675], ["Mg", 0.2652, 0.6148, 0.7718], ["O", 0.8387, 0.7973, 0.7035], ["O", 0.6689, 0.8356, 0.6498], ["Al", 0.9983, 0.2263, 0.9464], ["O", 0.0675, 0.8221, 0.7413], ["Al", 0.2369, 0.8564, 0.7289], ["O", 0.5016, 0.0547, 0.806], ["Al", 0.358, 0.7405, 0.8892], ["Mg", 0.1209, 0.1029, 0.8077], ["Mg", 0.3195, 0.484, 0.67], ["O", 0.5609, 0.4429, 0.8598], ["Al", 0.7765, 0.1079, 0.8941], ["O", 0.0072, 0.3585, 0.8569], ["Al", 0.9826, 0.3326, 0.6716], ["Mg", 0.1606, 0.6673, 0.665], ["N", 0.171, 0.047, 0.6934], ["O", 0.6586, 0.3248, 0.6484], ["Al", 0.5119, 0.35, 0.6709], ["N", 0.0175, 0.064, 0.955], ["O", 0.391, 0.8953, 0.9093], ["O", 0.8002, 0.9864, 0.8721], ["O", 0.0974, 0.7403, 0.8545]]}, "structure_after_r2scan": {"lattice_angstrom": [[9.567, 5.524, 0.0], [-9.567, 5.524, 0.0], [0.0, 0.0, 46.081]], "sites_fractional": [["Ga", 0.9987, 0.495, 0.6078], ["Ga", 0.1671, 0.8374, 0.6085], ["Ga", 0.998, 0.0009, 0.6084], ["Ga", 0.1649, 0.3273, 0.6095], ["Ga", 0.3354, 0.6673, 0.6103], ["Ga", 0.3388, 0.1676, 0.6094], ["Ga", 0.5015, 0.4982, 0.6086], ["Ga", 0.6663, 0.8319, 0.6097], ["Ga", 0.5023, 0.0022, 0.6091], ["Ga", 0.665, 0.3314, 0.6079], ["Ga", 0.8354, 0.667, 0.6093], ["Ga", 0.8319, 0.1691, 0.6071], ["N", 0.167, 0.6675, 0.5961], ["N", 0.335, 0.0002, 0.5948], ["N", 0.169, 0.1644, 0.5955], ["N", 0.3316, 0.4978, 0.5963], ["N", 0.5001, 0.8329, 0.5955], ["N", 0.5004, 0.333, 0.5942], ["N", 0.6678, 0.6667, 0.5953], ["N", 0.8316, 0.0005, 0.595], ["N", 0.6663, 0.1672, 0.5937], ["N", 0.8334, 0.4993, 0.5949], ["N", 0.9997, 0.8352, 0.5949], ["N", 0.0026, 0.3312, 0.5942], ["Ga", 0.1673, 0.6672, 0.5531], ["Ga", 0.3339, 0.0004, 0.5527], ["Ga", 0.1674, 0.1665, 0.5529], ["Ga", 0.3329, 0.4998, 0.5533], ["Ga", 0.5001, 0.8334, 0.5531], ["Ga", 0.4999, 0.3332, 0.5523], ["Ga", 0.667, 0.6669, 0.5529], ["Ga", 0.8327, 0.9997, 0.5526], ["Ga", 0.6662, 0.1666, 0.552], ["Ga", 0.833, 0.5001, 0.5526], ["Ga", 0.9998, 0.8335, 0.5526], ["Ga", 0.0007, 0.333, 0.5522], ["N", 0.0, 0.5, 0.5386], ["N", 0.1667, 0.8333, 0.5386], ["N", 0.0, 0.0, 0.5386], ["N", 0.1667, 0.3333, 0.5386], ["N", 0.3333, 0.6667, 0.5386], ["N", 0.3333, 0.1667, 0.5386], ["N", 0.5, 0.5, 0.5386], ["N", 0.6667, 0.8333, 0.5386], ["N", 0.5, 0.0, 0.5386], ["N", 0.6667, 0.3333, 0.5386], ["N", 0.8333, 0.6667, 0.5386], ["N", 0.8333, 0.1667, 0.5386], ["Ga", 0.0, 0.5, 0.4961], ["Ga", 0.1667, 0.8333, 0.4961], ["Ga", 0.0, 0.0, 0.4961], ["Ga", 0.1667, 0.3333, 0.4961], ["Ga", 0.3333, 0.6667, 0.4961], ["Ga", 0.3333, 0.1667, 0.4961], ["Ga", 0.5, 0.5, 0.4961], ["Ga", 0.6667, 0.8333, 0.4961], ["Ga", 0.5, 0.0, 0.4961], ["Ga", 0.6667, 0.3333, 0.4961], ["Ga", 0.8333, 0.6667, 0.4961], ["Ga", 0.8333, 0.1667, 0.4961], ["N", 0.1667, 0.6667, 0.4823], ["N", 0.3333, 1.0, 0.4823], ["N", 0.1667, 0.1667, 0.4823], ["N", 0.3333, 0.5, 0.4823], ["N", 0.5, 0.8333, 0.4823], ["N", 0.5, 0.3333, 0.4823], ["N", 0.6667, 0.6667, 0.4823], ["N", 0.8333, 1.0, 0.4823], ["N", 0.6667, 0.1667, 0.4823], ["N", 0.8333, 0.5, 0.4823], ["N", 0.0, 0.8333, 0.4823], ["N", 1.0, 0.3333, 0.4823], ["Ga", 0.1667, 0.6667, 0.4398], ["Ga", 0.3333, 1.0, 0.4398], ["Ga", 0.1667, 0.1667, 0.4398], ["Ga", 0.3333, 0.5, 0.4398], ["Ga", 0.5, 0.8333, 0.4398], ["Ga", 0.5, 0.3333, 0.4398], ["Ga", 0.6667, 0.6667, 0.4398], ["Ga", 0.8333, 1.0, 0.4398], ["Ga", 0.6667, 0.1667, 0.4398], ["Ga", 0.8333, 0.5, 0.4398], ["Ga", 0.0, 0.8333, 0.4398], ["Ga", 1.0, 0.3333, 0.4398], ["N", 0.0, 0.5, 0.4259], ["N", 0.1667, 0.8333, 0.4259], ["N", 0.0, 0.0, 0.4259], ["N", 0.1667, 0.3333, 0.4259], ["N", 0.3333, 0.6667, 0.4259], ["N", 0.3333, 0.1667, 0.4259], ["N", 0.5, 0.5, 0.4259], ["N", 0.6667, 0.8333, 0.4259], ["N", 0.5, 0.0, 0.4259], ["N", 0.6667, 0.3333, 0.4259], ["N", 0.8333, 0.6667, 0.4259], ["N", 0.8333, 0.1667, 0.4259], ["Ga", 0.0, 0.5, 0.3834], ["Ga", 0.1667, 0.8333, 0.3834], ["Ga", 0.0, 0.0, 0.3834], ["Ga", 0.1667, 0.3333, 0.3834], ["Ga", 0.3333, 0.6667, 0.3834], ["Ga", 0.3333, 0.1667, 0.3834], ["Ga", 0.5, 0.5, 0.3834], ["Ga", 0.6667, 0.8333, 0.3834], ["Ga", 0.5, 0.0, 0.3834], ["Ga", 0.6667, 0.3333, 0.3834], ["Ga", 0.8333, 0.6667, 0.3834], ["Ga", 0.8333, 0.1667, 0.3834], ["N", 0.1667, 0.6667, 0.3695], ["N", 0.3333, 1.0, 0.3695], ["N", 0.1667, 0.1667, 0.3695], ["N", 0.3333, 0.5, 0.3695], ["N", 0.5, 0.8333, 0.3695], ["N", 0.5, 0.3333, 0.3695], ["N", 0.6667, 0.6667, 0.3695], ["N", 0.8333, 1.0, 0.3695], ["N", 0.6667, 0.1667, 0.3695], ["N", 0.8333, 0.5, 0.3695], ["N", 0.0, 0.8333, 0.3695], ["N", 1.0, 0.3333, 0.3695], ["H", 0.3333, 1.0, 0.3474], ["H", 0.1667, 0.1667, 0.3474], ["H", 0.3333, 0.5, 0.3474], ["H", 0.5, 0.8333, 0.3474], ["H", 0.6667, 0.6667, 0.3474], ["H", 0.6667, 0.1667, 0.3474], ["H", 0.8333, 0.5, 0.3474], ["H", 0.0, 0.8333, 0.3474], ["H", 1.0, 0.3333, 0.3474], ["Ga", 0.9993, 0.4968, 0.0001], ["Ga", 0.1627, 0.8299, 0.9986], ["Ga", 0.0055, 0.0116, 0.9963], ["Ga", 0.1684, 0.3399, 0.0007], ["Ga", 0.3343, 0.6702, 0.9981], ["Ga", 0.3325, 0.1675, 0.999], ["Ga", 0.5002, 0.4993, 0.9976], ["Ga", 0.6614, 0.8282, 0.0014], ["Ga", 0.4997, 0.9998, 0.0009], ["Ga", 0.6648, 0.3302, 0.0014], ["Ga", 0.835, 0.6681, 0.0022], ["Ga", 0.833, 0.1672, 0.0036], ["N", 0.1671, 0.6666, 0.0134], ["N", 0.3316, 0.9996, 0.0126], ["N", 0.1701, 0.172, 0.0134], ["N", 0.3367, 0.5055, 0.0131], ["N", 0.4975, 0.8337, 0.0143], ["N", 0.4983, 0.3318, 0.0135], ["N", 0.665, 0.6639, 0.0145], ["N", 0.8331, 0.9975, 0.0133], ["N", 0.6647, 0.1647, 0.0151], ["N", 0.8318, 0.4975, 0.0144], ["N", 0.0023, 0.8412, 0.0128], ["N", 0.0002, 0.3328, 0.0155], ["Ga", 0.1673, 0.6669, 0.0557], ["Ga", 0.3327, 1.0, 0.0557], ["Ga", 0.1669, 0.1671, 0.0558], ["Ga", 0.3344, 0.5014, 0.0556], ["Ga", 0.499, 0.8328, 0.0564], ["Ga", 0.4992, 0.3334, 0.0559], ["Ga", 0.6658, 0.6655, 0.0564], ["Ga", 0.8341, 0.9989, 0.056], ["Ga", 0.666, 0.1664, 0.0572], ["Ga", 0.8334, 0.4995, 0.0565], ["Ga", 0.0011, 0.8356, 0.0555], ["Ga", 0.0008, 0.3341, 0.0571], ["N", 0.0, 0.5, 0.0702], ["N", 0.1667, 0.8333, 0.0702], ["N", 0.0, 0.0, 0.0702], ["N", 0.1667, 0.3333, 0.0702], ["N", 0.3333, 0.6667, 0.0702], ["N", 0.3333, 0.1667, 0.0702], ["N", 0.5, 0.5, 0.0702], ["N", 0.6667, 0.8333, 0.0702], ["N", 0.5, 0.0, 0.0702], ["N", 0.6667, 0.3333, 0.0702], ["N", 0.8333, 0.6667, 0.0702], ["N", 0.8333, 0.1667, 0.0702], ["Ga", 0.0, 0.5, 0.1127], ["Ga", 0.1667, 0.8333, 0.1127], ["Ga", 0.0, 0.0, 0.1127], ["Ga", 0.1667, 0.3333, 0.1127], ["Ga", 0.3333, 0.6667, 0.1127], ["Ga", 0.3333, 0.1667, 0.1127], ["Ga", 0.5, 0.5, 0.1127], ["Ga", 0.6667, 0.8333, 0.1127], ["Ga", 0.5, 0.0, 0.1127], ["Ga", 0.6667, 0.3333, 0.1127], ["Ga", 0.8333, 0.6667, 0.1127], ["Ga", 0.8333, 0.1667, 0.1127], ["N", 0.1667, 0.6667, 0.1266], ["N", 0.3333, 1.0, 0.1266], ["N", 0.1667, 0.1667, 0.1266], ["N", 0.3333, 0.5, 0.1266], ["N", 0.5, 0.8333, 0.1266], ["N", 0.5, 0.3333, 0.1266], ["N", 0.6667, 0.6667, 0.1266], ["N", 0.8333, 1.0, 0.1266], ["N", 0.6667, 0.1667, 0.1266], ["N", 0.8333, 0.5, 0.1266], ["N", 0.0, 0.8333, 0.1266], ["N", 1.0, 0.3333, 0.1266], ["Ga", 0.1667, 0.6667, 0.1691], ["Ga", 0.3333, 1.0, 0.1691], ["Ga", 0.1667, 0.1667, 0.1691], ["Ga", 0.3333, 0.5, 0.1691], ["Ga", 0.5, 0.8333, 0.1691], ["Ga", 0.5, 0.3333, 0.1691], ["Ga", 0.6667, 0.6667, 0.1691], ["Ga", 0.8333, 1.0, 0.1691], ["Ga", 0.6667, 0.1667, 0.1691], ["Ga", 0.8333, 0.5, 0.1691], ["Ga", 0.0, 0.8333, 0.1691], ["Ga", 1.0, 0.3333, 0.1691], ["N", 0.0, 0.5, 0.183], ["N", 0.1667, 0.8333, 0.183], ["N", 0.0, 0.0, 0.183], ["N", 0.1667, 0.3333, 0.183], ["N", 0.3333, 0.6667, 0.183], ["N", 0.3333, 0.1667, 0.183], ["N", 0.5, 0.5, 0.183], ["N", 0.6667, 0.8333, 0.183], ["N", 0.5, 0.0, 0.183], ["N", 0.6667, 0.3333, 0.183], ["N", 0.8333, 0.6667, 0.183], ["N", 0.8333, 0.1667, 0.183], ["Ga", 0.0, 0.5, 0.2254], ["Ga", 0.1667, 0.8333, 0.2254], ["Ga", 0.0, 0.0, 0.2254], ["Ga", 0.1667, 0.3333, 0.2254], ["Ga", 0.3333, 0.6667, 0.2254], ["Ga", 0.3333, 0.1667, 0.2254], ["Ga", 0.5, 0.5, 0.2254], ["Ga", 0.6667, 0.8333, 0.2254], ["Ga", 0.5, 0.0, 0.2254], ["Ga", 0.6667, 0.3333, 0.2254], ["Ga", 0.8333, 0.6667, 0.2254], ["Ga", 0.8333, 0.1667, 0.2254], ["N", 0.1667, 0.6667, 0.2393], ["N", 0.3333, 1.0, 0.2393], ["N", 0.1667, 0.1667, 0.2393], ["N", 0.3333, 0.5, 0.2393], ["N", 0.5, 0.8333, 0.2393], ["N", 0.5, 0.3333, 0.2393], ["N", 0.6667, 0.6667, 0.2393], ["N", 0.8333, 1.0, 0.2393], ["N", 0.6667, 0.1667, 0.2393], ["N", 0.8333, 0.5, 0.2393], ["N", 0.0, 0.8333, 0.2393], ["N", 1.0, 0.3333, 0.2393], ["H", 0.3333, 1.0, 0.2615], ["H", 0.1667, 0.1667, 0.2615], ["H", 0.3333, 0.5, 0.2615], ["H", 0.5, 0.8333, 0.2615], ["H", 0.6667, 0.6667, 0.2615], ["H", 0.6667, 0.1667, 0.2615], ["H", 0.8333, 0.5, 0.2615], ["H", 0.0, 0.8333, 0.2615], ["H", 1.0, 0.3333, 0.2615], ["Mg", 0.5098, 0.0377, 0.7176], ["Mg", 0.3312, 0.4905, 0.939], ["O", 0.518, 0.1988, 0.6955], ["Mg", 0.0676, 0.9978, 0.7347], ["O", 0.728, 0.7331, 0.8518], ["O", 0.5183, 0.0173, 0.6487], ["O", 0.6795, 0.4854, 0.9218], ["O", 0.1325, 0.2981, 0.8022], ["Mg", 0.1655, 0.9439, 0.8684], ["O", 0.6864, 0.1986, 0.7503], ["Mg", 0.8459, 0.4976, 0.9409], ["Al", 0.6784, 0.1544, 0.9442], ["Mg", 0.7296, 0.1346, 0.7898], ["O", 0.8323, 0.1781, 0.9631], ["O", 0.4347, 0.7905, 0.7848], ["O", 0.481, 0.5593, 0.8133], ["N", 0.7397, 0.9475, 0.8077], ["O", 0.6477, 0.2951, 0.9607], ["O", 0.5915, 0.31, 0.8089], ["N", 0.372, 0.0008, 0.7501], ["Al", 0.5122, 0.839, 0.9389], ["Al", 0.1044, 0.1476, 0.6734], ["Mg", 0.5142, 0.1899, 0.7691], ["Mg", 0.6791, 0.7872, 0.8889], ["O", 0.052, 0.4267, 0.7487], ["O", 0.4951, 0.723, 0.9065], ["O", 0.8181, 0.4581, 0.8576], ["O", 0.1624, 0.9843, 0.9112], ["Mg", 0.8363, 0.4931, 0.6684], ["Al", 0.8515, 0.9906, 0.7743], ["O", 0.8123, 0.5022, 0.7475], ["Mg", 0.8699, 0.3769, 0.7634], ["Al", 0.7679, 0.4329, 0.8189], ["O", 0.3367, 0.6678, 0.651], ["Mg", 0.4585, 0.5074, 0.728], ["O", 0.1673, 0.8512, 0.6491], ["Mg", 0.0223, 0.5518, 0.8791], ["Mg", 0.6788, 0.3527, 0.7197], ["Mg", 0.3748, 0.2996, 0.8783], ["Mg", 0.9935, 0.7991, 0.9314], ["N", 0.1972, 0.5563, 0.816], ["Mg", 0.8114, 0.0122, 0.6668], ["Mg", 0.6703, 0.6527, 0.6702], ["Mg", 0.3436, 0.3164, 0.7752], ["Mg", 0.8123, 0.939, 0.9411], ["O", 0.0152, 0.6196, 0.6976], ["O", 0.9201, 0.1693, 0.7636], ["Mg", 0.9918, 0.848, 0.6699], ["Mg", 0.1313, 0.3441, 0.8856], ["Al", 0.3006, 0.47, 0.825], ["Mg", 0.3343, 0.2031, 0.7194], ["Mg", 0.5062, 0.8365, 0.6711], ["Mg", 0.8983, 0.664, 0.722], ["O", 0.5143, 0.0021, 0.9595], ["O", 0.3808, 0.366, 0.6952], ["O", 0.9686, 0.1673, 0.6922], ["O", 0.6514, 0.0983, 0.8621], ["Al", 0.2218, 0.7223, 0.8306], ["O", 0.3466, 0.6864, 0.9567], ["O", 0.3145, 0.168, 0.802], ["Al", 0.1119, 0.3056, 0.76], ["Mg", 0.8126, 0.1337, 0.7234], ["O", 0.7519, 0.9336, 0.742], ["O", 0.3812, 0.794, 0.8523], ["O", 0.5034, 0.4867, 0.6484], ["Mg", 0.0349, 0.8063, 0.7834], ["O", 0.305, 0.461, 0.7591], ["O", 0.1557, 0.3589, 0.9609], ["O", 0.1823, 0.1968, 0.7478], ["O", 0.8469, 0.671, 0.6492], ["O", 0.9547, 0.2067, 0.909], ["O", 0.2299, 0.6917, 0.7374], ["Al", 0.6899, 0.7745, 0.724], ["N", 0.7808, 0.5991, 0.8095], ["Al", 0.2941, 0.0083, 0.6708], ["O", 0.1611, 0.8224, 0.9585], ["O", 0.1481, 0.304, 0.6505], ["O", 0.2088, 0.821, 0.8009], ["O", 0.9831, 0.0062, 0.6491], ["O", 0.3361, 0.1642, 0.9571], ["Al", 0.6218, 0.5658, 0.8341], ["O", 0.8257, 0.1829, 0.6474], ["O", 0.3616, 0.0963, 0.8575], ["O", 0.9949, 0.4921, 0.9612], ["Al", 0.3747, 0.9097, 0.7826], ["N", 0.5048, 0.4875, 0.9566], ["O", 0.7918, 0.7773, 0.9192], ["O", 0.5022, 0.3467, 0.7503], ["O", 0.6568, 0.0289, 0.6935], ["O", 0.2699, 0.3683, 0.8554], ["O", 0.3281, 0.8945, 0.6944], ["Mg", 0.905, 0.7062, 0.8453], ["O", 0.6271, 0.6547, 0.7538], ["Al", 0.6821, 0.6269, 0.9417], ["O", 0.6379, 0.8072, 0.9616], ["O", 0.6777, 0.9912, 0.923], ["Mg", 0.4934, 0.0826, 0.8869], ["Al", 0.038, 0.3853, 0.8195], ["Mg", 0.6651, 0.3905, 0.8869], ["Al", 0.4401, 0.1617, 0.8238], ["Al", 0.1858, 0.1312, 0.9328], ["O", 0.9875, 0.6335, 0.9132], ["Mg", 0.1461, 0.6432, 0.9386], ["O", 0.0049, 0.9388, 0.8399], ["N", 0.8576, 0.3344, 0.8072], ["Mg", 0.6738, 0.5202, 0.7704], ["O", 0.1427, 0.4693, 0.6906], ["O", 0.7228, 0.2336, 0.9088], ["O", 0.9955, 0.479, 0.6476], ["Mg", 0.561, 0.9395, 0.8335], ["Al", 0.8288, 0.9168, 0.84], ["O", 0.4774, 0.2353, 0.9073], ["O", 0.2476, 0.2907, 0.9126], ["O", 0.6724, 0.4852, 0.6916], ["Mg", 0.8096, 0.2765, 0.8515], ["O", 0.2047, 0.5765, 0.899], ["Mg", 0.5762, 0.7393, 0.7872], ["Al", 0.5221, 0.3349, 0.9405], ["Mg", 0.3201, 0.977, 0.9387], ["O", 0.8207, 0.3131, 0.6924], ["O", 0.5427, 0.6884, 0.7007], ["O", 0.9901, 0.9584, 0.7783], ["O", 0.3614, 0.1716, 0.6494], ["O", 0.8338, 0.6601, 0.9626], ["Al", 0.0998, 0.5444, 0.7192], ["Al", 0.6651, 0.1731, 0.6679], ["Mg", 0.2666, 0.6103, 0.7719], ["O", 0.8353, 0.7894, 0.7035], ["O", 0.6687, 0.8316, 0.6499], ["Al", 0.9979, 0.2233, 0.9462], ["O", 0.0679, 0.8187, 0.7414], ["Al", 0.237, 0.8514, 0.7291], ["O", 0.5004, 0.0477, 0.8063], ["Al", 0.3577, 0.7364, 0.8894], ["Mg", 0.1171, 0.0989, 0.8091], ["Mg", 0.3195, 0.4801, 0.6703], ["O", 0.5553, 0.4351, 0.8602], ["Al", 0.7752, 0.1039, 0.8939], ["O", 0.0052, 0.3604, 0.8578], ["Al", 0.9809, 0.3285, 0.6718], ["Mg", 0.1602, 0.6628, 0.6655], ["N", 0.1681, 0.0422, 0.6936], ["O", 0.6584, 0.3217, 0.6482], ["Al", 0.5119, 0.3453, 0.6711], ["N", 0.0163, 0.0611, 0.9551], ["O", 0.3895, 0.8902, 0.9096], ["O", 0.796, 0.9791, 0.8723], ["O", 0.0961, 0.7325, 0.8544]]}, "definitions": "The barrier for holes is the channel's valence edge less the insulator's, and that for electrons is the insulator's conduction edge less the channel's. By our own rule, the glass's valence edge passes over one filled level for every 20 anions, which in oxides usually puts it 0.2 to 0.7 eV under the highest, and with nitrogen can put it further. Its conduction edge passes over up to as many empty levels that are spread over fewer than ten atoms.", "run_times": ["r²SCAN and HSE06 on the channel's crystal (4 atoms): 11 s on 16 vCPUs (Intel Xeon).", "melt, quench and vibrations of the glass with PET-MAD, 6 runs (129 atoms): 2,549 to 3,671 s each on 4 vCPUs (AMD EPYC).", "r²SCAN relaxation of the glass in the DFT code, 6 runs (129 atoms): 149 to 691 s each on 16 vCPUs (Intel Xeon).", "levels of the glass in the DFT code, once with HSE06 and twice with dielectric-dependent PBE0, 6 runs (129 atoms): 318 to 436 s each on 16 vCPUs (Intel Xeon).", "melt and quench of the insulator on the channel with PET-MAD, 10 runs (316 atoms): 1,097 to 2,435 s each on 16 vCPUs (AMD EPYC, Intel Xeon).", "r²SCAN relaxation of the stack in the DFT code, 10 runs (406 atoms): 398 to 680 s each on 16 vCPUs (Intel Xeon)."]}